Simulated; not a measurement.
{"series": "Responses to fields and strains: Wurtzites with 6 Gd on cation sites, in a cell of 48 formula units, stress-free", "what_changes": "the host", "about": "These values are gathered from the members' own records, and the series may have further members that aren't given here. A pair of members is compared in the methods that have both. The methods disagree on it if two put it in opposite orders, each by more than any stated margin, and it's otherwise too close to tell if one is within that margin. Signs are counted likewise. A percentage is null where the mean size is within the margin. Agreement between methods doesn't show that they're right.", "quantities": [{"quantity": "the wurtzite phase's static permittivity along c", "methods_and_checks": [{"for": ["Al0.75Sc0.25N", "Al0.67Sc0.33N", "Al0.83Sc0.17N"], "about": "DFT, for one domain at 0 K, from structures that the learned potential PET-MAD proposed. Each functional has its own relaxations. Against measurements, the static permittivity of stress-free cells in r²SCAN+rVV10 had errors of −35 to +15% (9 values) in AlN and its alloys."}, {"for": ["Ga0.75Sc0.25N"], "about": "DFT, for one domain at 0 K, from structures that the learned potential PET-MAD proposed. Each functional has its own relaxations. Against measurements, the static permittivity of stress-free cells in r²SCAN+rVV10 had errors of +0 to +1% (2 values) in GaN."}], "members": [{"member": "Al0.75Sc0.25N", "r²SCAN+rVV10": 14.27, "r²SCAN": 14.28, "PBEsol": 15.27, "LDA": 15.05, "HSE06": 14.11}, {"member": "Al0.67Sc0.33N", "r²SCAN+rVV10": 14.91, "r²SCAN": 14.9, "PBEsol": 16.03, "LDA": 15.82, "HSE06": 14.69}, {"member": "Al0.83Sc0.17N", "r²SCAN+rVV10": 12.9, "r²SCAN": 12.92, "PBEsol": 13.76, "LDA": 13.53, "HSE06": 12.77}, {"member": "Ga0.75Sc0.25N", "r²SCAN+rVV10": 15.09, "r²SCAN": 15.1, "PBEsol": 16.0, "LDA": 15.66, "HSE06": 14.53}], "agreement": {"margin": 0.05, "all methods": {"on_each_member's_sign": {"agree": 4, "disagree": 0}, "on_each_pair's_order": {"agree": 5, "disagree": 1}}, "r²SCAN against r²SCAN+rVV10": {"on_each_member's_sign": {"agree": 4, "disagree": 0}, "on_each_pair's_order": {"agree": 6, "disagree": 0}, "mean_difference": 0.0075, "mean_absolute_difference_as_percent_of_the_mean_size": 0.1, "mean_absolute_difference_in_changes_between_members_as_percent_of_their_mean_size": 1.2}, "PBEsol against r²SCAN+rVV10": {"on_each_member's_sign": {"agree": 4, "disagree": 0}, "on_each_pair's_order": {"agree": 5, "disagree": 0, "too_close_to_tell": 1}, "mean_difference": 0.973, "mean_absolute_difference_as_percent_of_the_mean_size": 6.8, "mean_absolute_difference_in_changes_between_members_as_percent_of_their_mean_size": 12.1}, "LDA against r²SCAN+rVV10": {"on_each_member's_sign": {"agree": 4, "disagree": 0}, "on_each_pair's_order": {"agree": 5, "disagree": 1}, "mean_difference": 0.723, "mean_absolute_difference_as_percent_of_the_mean_size": 5.1, "mean_absolute_difference_in_changes_between_members_as_percent_of_their_mean_size": 16.2}, "HSE06 against r²SCAN+rVV10": {"on_each_member's_sign": {"agree": 4, "disagree": 0}, "on_each_pair's_order": {"agree": 5, "disagree": 1}, "mean_difference": -0.268, "mean_absolute_difference_as_percent_of_the_mean_size": 1.9, "mean_absolute_difference_in_changes_between_members_as_percent_of_their_mean_size": 18.7}}}, {"quantity": "the wurtzite phase's e33, in C/m²", "methods_and_checks": [{"for": ["Al0.75Sc0.25N", "Al0.67Sc0.33N", "Al0.83Sc0.17N"], "about": "DFT, for one domain at 0 K, from structures that the learned potential PET-MAD proposed. Each functional has its own relaxations. Against measurements, the constants e of stress-free cells in r²SCAN+rVV10 had errors of −13 to +24% (14 values) in AlN and its alloys."}, {"for": ["Ga0.75Sc0.25N"], "about": "DFT, for one domain at 0 K, from structures that the learned potential PET-MAD proposed. Each functional has its own relaxations. This quantity wasn't checked against measurements in GaN."}], "members": [{"member": "Al0.75Sc0.25N", "r²SCAN+rVV10": 2.46, "r²SCAN": 2.37, "PBEsol": 2.62, "LDA": 2.75, "HSE06": 2.47}, {"member": "Al0.67Sc0.33N", "r²SCAN+rVV10": 2.62, "r²SCAN": 2.52, "PBEsol": 2.8, "LDA": 2.94, "HSE06": 2.61}, {"member": "Al0.83Sc0.17N", "r²SCAN+rVV10": 2.16, "r²SCAN": 2.08, "PBEsol": 2.29, "LDA": 2.4, "HSE06": 2.17}, {"member": "Ga0.75Sc0.25N", "r²SCAN+rVV10": 2.11, "r²SCAN": 2.0, "PBEsol": 2.14, "LDA": 2.27, "HSE06": 2.01}], "agreement": {"margin": 0.015, "all methods": {"on_each_member's_sign": {"agree": 4, "disagree": 0}, "on_each_pair's_order": {"agree": 6, "disagree": 0}}, "r²SCAN against r²SCAN+rVV10": {"on_each_member's_sign": {"agree": 4, "disagree": 0}, "on_each_pair's_order": {"agree": 6, "disagree": 0}, "mean_difference": -0.095, "mean_absolute_difference_as_percent_of_the_mean_size": 4.1, "mean_absolute_difference_in_changes_between_members_as_percent_of_their_mean_size": 5.5}, "PBEsol against r²SCAN+rVV10": {"on_each_member's_sign": {"agree": 4, "disagree": 0}, "on_each_pair's_order": {"agree": 6, "disagree": 0}, "mean_difference": 0.125, "mean_absolute_difference_as_percent_of_the_mean_size": 5.3, "mean_absolute_difference_in_changes_between_members_as_percent_of_their_mean_size": 26.2}, "LDA against r²SCAN+rVV10": {"on_each_member's_sign": {"agree": 4, "disagree": 0}, "on_each_pair's_order": {"agree": 6, "disagree": 0}, "mean_difference": 0.252, "mean_absolute_difference_as_percent_of_the_mean_size": 10.8, "mean_absolute_difference_in_changes_between_members_as_percent_of_their_mean_size": 29.0}, "HSE06 against r²SCAN+rVV10": {"on_each_member's_sign": {"agree": 4, "disagree": 0}, "on_each_pair's_order": {"agree": 6, "disagree": 0}, "mean_difference": -0.0225, "mean_absolute_difference_as_percent_of_the_mean_size": 1.4, "mean_absolute_difference_in_changes_between_members_as_percent_of_their_mean_size": 19.1}}}, {"quantity": "the wurtzite phase's d33 with its plane clamped, in pm/V", "methods_and_checks": [{"for": ["Al0.75Sc0.25N", "Al0.67Sc0.33N", "Al0.83Sc0.17N"], "about": "DFT, for one domain at 0 K, from structures that the learned potential PET-MAD proposed. Each functional has its own relaxations. Against measurements, the constants d of stress-free cells in r²SCAN+rVV10 had errors of −22 to +28% (9 values) in AlN and its alloys."}, {"for": ["Ga0.75Sc0.25N"], "about": "DFT, for one domain at 0 K, from structures that the learned potential PET-MAD proposed. Each functional has its own relaxations. This quantity wasn't checked against measurements in GaN."}], "members": [{"member": "Al0.75Sc0.25N", "r²SCAN+rVV10": 11.69, "r²SCAN": 11.24, "PBEsol": 13.89, "LDA": 14.03, "HSE06": 11.86}, {"member": "Al0.67Sc0.33N", "r²SCAN+rVV10": 13.64, "r²SCAN": 13.04, "PBEsol": 16.35, "LDA": 16.6, "HSE06": 13.72}, {"member": "Al0.83Sc0.17N", "r²SCAN+rVV10": 9.16, "r²SCAN": 8.76, "PBEsol": 10.68, "LDA": 10.87, "HSE06": 9.25}, {"member": "Ga0.75Sc0.25N", "r²SCAN+rVV10": 10.31, "r²SCAN": 9.73, "PBEsol": 11.16, "LDA": 11.34, "HSE06": 9.69}], "agreement": {"margin": 0.05, "all methods": {"on_each_member's_sign": {"agree": 4, "disagree": 0}, "on_each_pair's_order": {"agree": 6, "disagree": 0}}, "r²SCAN against r²SCAN+rVV10": {"on_each_member's_sign": {"agree": 4, "disagree": 0}, "on_each_pair's_order": {"agree": 6, "disagree": 0}, "mean_difference": -0.508, "mean_absolute_difference_as_percent_of_the_mean_size": 4.5, "mean_absolute_difference_in_changes_between_members_as_percent_of_their_mean_size": 4.9}, "PBEsol against r²SCAN+rVV10": {"on_each_member's_sign": {"agree": 4, "disagree": 0}, "on_each_pair's_order": {"agree": 6, "disagree": 0}, "mean_difference": 1.82, "mean_absolute_difference_as_percent_of_the_mean_size": 16.3, "mean_absolute_difference_in_changes_between_members_as_percent_of_their_mean_size": 42.2}, "LDA against r²SCAN+rVV10": {"on_each_member's_sign": {"agree": 4, "disagree": 0}, "on_each_pair's_order": {"agree": 6, "disagree": 0}, "mean_difference": 2.01, "mean_absolute_difference_as_percent_of_the_mean_size": 17.9, "mean_absolute_difference_in_changes_between_members_as_percent_of_their_mean_size": 43.3}, "HSE06 against r²SCAN+rVV10": {"on_each_member's_sign": {"agree": 4, "disagree": 0}, "on_each_pair's_order": {"agree": 6, "disagree": 0}, "mean_difference": -0.07, "mean_absolute_difference_as_percent_of_the_mean_size": 2.1, "mean_absolute_difference_in_changes_between_members_as_percent_of_their_mean_size": 16.1}}}, {"quantity": "the wurtzite phase's thickness coupling kt², in %", "methods_and_checks": [{"for": ["Al0.75Sc0.25N", "Al0.67Sc0.33N", "Al0.83Sc0.17N"], "about": "DFT, for one domain at 0 K, from structures that the learned potential PET-MAD proposed. Each functional has its own relaxations. Against measurements, the coupling of stress-free cells in r²SCAN+rVV10 had errors of −4 to +94% (7 values) in AlN and its alloys."}, {"for": ["Ga0.75Sc0.25N"], "about": "DFT, for one domain at 0 K, from structures that the learned potential PET-MAD proposed. Each functional has its own relaxations. This quantity wasn't checked against measurements in GaN."}], "members": [{"member": "Al0.75Sc0.25N", "r²SCAN+rVV10": 18.5, "r²SCAN": 17.4, "PBEsol": 21.2, "LDA": 22.5, "HSE06": 19.0}, {"member": "Al0.67Sc0.33N", "r²SCAN+rVV10": 21.3, "r²SCAN": 19.9, "PBEsol": 24.4, "LDA": 25.8, "HSE06": 21.6}, {"member": "Al0.83Sc0.17N", "r²SCAN+rVV10": 14.8, "r²SCAN": 13.7, "PBEsol": 16.7, "LDA": 17.9, "HSE06": 15.1}, {"member": "Ga0.75Sc0.25N", "r²SCAN+rVV10": 14.0, "r²SCAN": 12.7, "PBEsol": 14.4, "LDA": 15.7, "HSE06": 13.1}], "agreement": {"margin": 0.15, "all methods": {"on_each_member's_sign": {"agree": 4, "disagree": 0}, "on_each_pair's_order": {"agree": 6, "disagree": 0}}, "r²SCAN against r²SCAN+rVV10": {"on_each_member's_sign": {"agree": 4, "disagree": 0}, "on_each_pair's_order": {"agree": 6, "disagree": 0}, "mean_difference": -1.23, "mean_absolute_difference_as_percent_of_the_mean_size": 7.1, "mean_absolute_difference_in_changes_between_members_as_percent_of_their_mean_size": 4.3}, "PBEsol against r²SCAN+rVV10": {"on_each_member's_sign": {"agree": 4, "disagree": 0}, "on_each_pair's_order": {"agree": 6, "disagree": 0}, "mean_difference": 2.02, "mean_absolute_difference_as_percent_of_the_mean_size": 11.8, "mean_absolute_difference_in_changes_between_members_as_percent_of_their_mean_size": 34.8}, "LDA against r²SCAN+rVV10": {"on_each_member's_sign": {"agree": 4, "disagree": 0}, "on_each_pair's_order": {"agree": 6, "disagree": 0}, "mean_difference": 3.32, "mean_absolute_difference_as_percent_of_the_mean_size": 19.4, "mean_absolute_difference_in_changes_between_members_as_percent_of_their_mean_size": 36.3}, "HSE06 against r²SCAN+rVV10": {"on_each_member's_sign": {"agree": 4, "disagree": 0}, "on_each_pair's_order": {"agree": 6, "disagree": 0}, "mean_difference": 0.05, "mean_absolute_difference_as_percent_of_the_mean_size": 2.9, "mean_absolute_difference_in_changes_between_members_as_percent_of_their_mean_size": 16.4}}}, {"quantity": "the wurtzite phase's C33, in GPa", "methods_and_checks": [{"for": ["Al0.75Sc0.25N", "Al0.67Sc0.33N", "Al0.83Sc0.17N"], "about": "DFT, for one domain at 0 K, from structures that the learned potential PET-MAD proposed. Each functional has its own relaxations. Against measurements, the stiffness of stress-free cells in r²SCAN+rVV10 had errors of −16 to +14% (19 values) in AlN and its alloys."}, {"for": ["Ga0.75Sc0.25N"], "about": "DFT, for one domain at 0 K, from structures that the learned potential PET-MAD proposed. Each functional has its own relaxations. Against measurements, the stiffness of stress-free cells in r²SCAN+rVV10 had errors of −2 to +5% (5 values) in GaN."}], "members": [{"member": "Al0.75Sc0.25N", "r²SCAN+rVV10": 210.0, "r²SCAN": 211.0, "PBEsol": 189.0, "LDA": 196.0, "HSE06": 208.0}, {"member": "Al0.67Sc0.33N", "r²SCAN+rVV10": 192.0, "r²SCAN": 193.0, "PBEsol": 171.0, "LDA": 177.0, "HSE06": 190.0}, {"member": "Al0.83Sc0.17N", "r²SCAN+rVV10": 236.0, "r²SCAN": 237.0, "PBEsol": 214.0, "LDA": 221.0, "HSE06": 234.0}, {"member": "Ga0.75Sc0.25N", "r²SCAN+rVV10": 205.0, "r²SCAN": 205.0, "PBEsol": 191.0, "LDA": 201.0, "HSE06": 207.0}], "agreement": {"margin": 1.5, "all methods": {"on_each_member's_sign": {"agree": 4, "disagree": 0}, "on_each_pair's_order": {"agree": 5, "disagree": 1}}, "r²SCAN against r²SCAN+rVV10": {"on_each_member's_sign": {"agree": 4, "disagree": 0}, "on_each_pair's_order": {"agree": 6, "disagree": 0}, "mean_difference": 0.75, "mean_absolute_difference_as_percent_of_the_mean_size": 0.4, "mean_absolute_difference_in_changes_between_members_as_percent_of_their_mean_size": 2.2}, "PBEsol against r²SCAN+rVV10": {"on_each_member's_sign": {"agree": 4, "disagree": 0}, "on_each_pair's_order": {"agree": 5, "disagree": 1}, "mean_difference": -19.5, "mean_absolute_difference_as_percent_of_the_mean_size": 9.3, "mean_absolute_difference_in_changes_between_members_as_percent_of_their_mean_size": 17.5}, "LDA against r²SCAN+rVV10": {"on_each_member's_sign": {"agree": 4, "disagree": 0}, "on_each_pair's_order": {"agree": 5, "disagree": 1}, "mean_difference": -12.0, "mean_absolute_difference_as_percent_of_the_mean_size": 5.7, "mean_absolute_difference_in_changes_between_members_as_percent_of_their_mean_size": 24.8}, "HSE06 against r²SCAN+rVV10": {"on_each_member's_sign": {"agree": 4, "disagree": 0}, "on_each_pair's_order": {"agree": 5, "disagree": 0, "too_close_to_tell": 1}, "mean_difference": -1.0, "mean_absolute_difference_as_percent_of_the_mean_size": 0.9, "mean_absolute_difference_in_changes_between_members_as_percent_of_their_mean_size": 8.8}}}]}